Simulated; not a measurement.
{"formula": "C10H9N3O4", "space_group": "P-1", "property": "band gap", "method": {"name": "HSE06, without phonons or spin–orbit coupling, but for the values that name the coupling", "program": "dft", "known_error": ""}, "notes": ["Coordinates of k are in the reciprocal axes of the conventional cell."], "values": {"band_gap_eV": 3.13, "gap_type": "indirect, but nearly direct", "valence_top_at": "zone-boundary point k = (0, 0.5, 0.5)", "conduction_bottom_at": "Γ", "least_direct_gap_eV": 3.14, "least_direct_gap_at": "Γ", "band_gap_with_spin_orbit_eV": 3.13}, "structure": {"cell": {"a": 7.638, "b": 7.843, "c": 8.843, "alpha": 71.05, "beta": 89.16, "gamma": 73.31}, "sites": [["C", "2i", 0.0068, 0.2241, 0.4608], ["C", "2i", 0.0313, 0.1038, 0.7588], ["C", "2i", 0.054, 0.7579, 0.3946], ["C", "2i", 0.0758, 0.6388, 0.6834], ["C", "2i", 0.2012, 0.5961, 0.3975], ["C", "2i", 0.2723, 0.5616, 0.2582], ["C", "2i", 0.2776, 0.4581, 0.5485], ["C", "2i", 0.4107, 0.3994, 0.2712], ["C", "2i", 0.4179, 0.2919, 0.5604], ["C", "2i", 0.4823, 0.2631, 0.4222], ["H", "2i", 0.0469, 0.9151, 0.1366], ["H", "2i", 0.0347, 0.6486, 0.799], ["H", "2i", 0.1178, 0.1037, 0.4578], ["H", "2i", 0.2166, 0.6623, 0.1409], ["H", "2i", 0.2715, 0.387, 0.7953], ["H", "2i", 0.3974, 0.8631, 0.9343], ["H", "2i", 0.4112, 0.8654, 0.5721], ["H", "2i", 0.4646, 0.3753, 0.1635], ["H", "2i", 0.4718, 0.1882, 0.6772], ["O", "2i", 0.0942, 0.2755, 0.0078], ["O", "2i", 0.2615, 0.8963, 0.9252], ["O", "2i", 0.2967, 0.0793, 0.203], ["O", "2i", 0.3841, 0.2307, 0.9766], ["N", "2i", 0.2027, 0.0136, 0.7708], ["N", "2i", 0.2113, 0.4874, 0.685], ["N", "2i", 0.2557, 0.1931, 0.0651]], "relaxed_in": "r²SCAN+rVV10", "starting_structure": "a measured one from the Crystallography Open Database"}, "ground_state": {"method": "r²SCAN+rVV10", "program": "dft", "energy_above_hull_meV_per_atom": 417, "band_gap_eV": 2.39, "magnetic_order": "none"}, "notes_on_the_results": {"notes": ["Spin–orbit coupling doesn't change the gap in r²SCAN on this structure, and so is taken not to change HSE06's.", "The remaining notes are on the crystal's structure and ground state.", "Its volume ends 7% smaller than in the measured structure from which it began. The calculation leaves out thermal and zero-point expansion."]}, "run_times": {"this_property": ["HSE06 single point with band energies (52 atoms, 3×3×3 k-mesh, bands at 8 k-points): 34 s on 32 vCPUs (Intel Xeon).", "r²SCAN single point, 2 runs (52 atoms): 12 s (3×3×3 k-mesh) and 40 s (100 k-points) on 16 vCPUs (Intel Xeon).", "r²SCAN single point with band energies, 2 runs (52 atoms, 3×3×3 k-mesh): 16 s (bands at 44 k-points) and 17 s (bands at 107 k-points) on 16 vCPUs (Intel Xeon).", "r²SCAN+SOC single point with band energies (52 atoms, 3×3×3 k-mesh, with a search for the band edges over many further k-points): 33 s on 16 vCPUs (Intel Xeon).", "Together these used 50 vCPU-minutes.", "Of these, the runs added for a study of the band edges with spin–orbit coupling (methods run: r²SCAN, r²SCAN+SOC) used 31 vCPU-minutes.", "A calculation may also rest on runs that weren't added for it."]}}